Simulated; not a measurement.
{"formula": "CoP3", "space_group": "Im-3", "property": "relaxed structure and ground state", "method": {"name": "optB88-vdW", "program": "VASP 6.6.1", "in_general": "The crystal is relaxed with density functional theory in VASP, a plane-wave PAW code, using optB88-vdW, a nonlocal van der Waals functional, with spin. DFT starts from a learned potential's guess (PET-MAD or PET-OMat) where that lies near the starting structure, and from the starting structure too where the guess goes far. A few collinear magnetic orders are tried wherever a moment survives, and the relaxation keeps the starting symmetry unless such an order lowers it. All this is at 0 K, for perfectly ordered crystals, without zero-point energy, spin–orbit coupling or a Hubbard U. VASP gives the energies, forces and stresses, and our own optimiser moves the atoms and the cell, with the stress corrected for the finite cutoff."}, "values": {"volume_Å3_per_atom": 14.59, "density_g_per_cm3": 4.32, "formation_energy_eV_per_atom": -0.505, "band_gap_eV": 0.0, "magnetic_order": "none"}, "structure": {"cell": {"a": 7.758}, "sites": [["Co", "8c", 0.25, 0.25, 0.25], ["P", "24g", 0, 0.1455, 0.3472]], "relaxed_in": "optB88-vdW", "starting_structure": "a measured one from the Crystallography Open Database", "before_relaxation": {"space_group": "Im-3", "cell": {"a": 7.711}, "sites": [["Co", "8c", 0.25, 0.25, 0.25], ["P", "24g", 0, 0.1451, 0.349]]}}, "measured": ["Measured at an unlisted temperature: a = 7.711 Å (Jeitschko et al., Zeitschrift für anorganische und allgemeine Chemie 626, 1112, 2000; COD 1526482). The relaxed volume is 1.8% larger. In the measured cell, the relaxed fractional coordinates put every atom within 0.02 Å of its measured place."], "notes_on_the_results": {"notes": ["Relaxed CoP₃: space group Im-3, 16 atoms in the primitive cell, 14.59 Å³ per atom, 4.32 g/cm³", "Neighbours: Co has 6 P at 2.23 Å [CoP₆ octahedron, angles 84 to 96°]. P has 2 Co at 2.23 Å and 2 P at 2.26 and 2.37 Å. The shortest Co–Co distance is 3.88 Å.", "Formation energy: −0.505 eV per atom, from ferromagnetic hcp Co (space group P6_3/mmc) and black P (space group Cmce; measured enthalpies start from red P or else from white P, which lies higher).", "Magnetism: no moments. No lower state came from starting with parallel spins.", "Band gap (optB88-vdW): none, as the valence and conduction bands overlap, by at least 0.13 eV. The density of states at the Fermi level, averaged over about 0.1 eV, is 0.03 per eV per atom."]}, "run_times": {"this_calculation": ["VASP, optB88-vdW single point, 5 runs (16 atoms): from 41 s (5×5×5 k-mesh, light settings) to 77 s (5×5×5 k-mesh, spin-polarised, light settings) on 32 vCPUs (AMD EPYC), summing to 5.3 min.", "The learned potential PET-OMat, finite-difference Hessian to precondition DFT's relaxation (16 atoms): 9 s on 4 vCPUs (Intel Xeon).", "VASP, optB88-vdW relaxation (16 atoms, 5×5×5 k-mesh, 3 steps): 2.3 min on 32 vCPUs (AMD EPYC).", "VASP, optB88-vdW single point with band energies (16 atoms, 6×6×6 k-mesh, bands at 160 k-points): 3.4 min on 32 vCPUs (AMD EPYC).", "Together these used 5.9 vCPU-hours."]}}